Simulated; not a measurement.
{"formula": "Cs2Np2VSe6", "space_group": "C2/m", "property": "Mössbauer parameters", "of": {"nucleus": "237Np"}, "method": {"name": "r²SCAN+rVV10", "program": "dft", "known_error": "In our tests its isomer shifts missed 6 measured ones by 6 mm/s on average, of a range of 92."}, "notes": ["The parameters are for atoms at rest. They are calculated with harder PAW data than usual. Velocities are for the γ ray of 59.54 keV. The coupling is eQVzz, for the ground level's tabulated quadrupole moment Q of +3886 mb (Stone, IAEA, INDC(NDS)-0833, 2021).", "The isomer shift is against NpAl₂, from the density at the nucleus by a straight line that is fitted to the measured shifts of 6 sites. So few sites, of which only one is in a metal, make the known error itself unsure. The one of Np(VI) was missed by 16 mm/s when it was left out of the fit. We haven't compared this nucleus's calculated couplings with measured ones.", "Spin–orbit coupling is left out, which can move the gradients at and beside Np. In our tests it moved some heavy elements' by next to nothing, and Bi's in Bi₂Se₃ by over half.", "The gradients are those of the magnetic state, whose order, uneven filling of the orbitals or slight distortion can give a site a gradient or an asymmetry that the structure's symmetry forbids.", "The remaining notes are on the crystal's structure and ground state.", "A partly filled 5f shell has several states in r²SCAN, and a calculation can end in one that is up to 0.1 eV per atom above the lowest, with another gap and another ranking of the magnetic orders.", "The ground state's moments on neptunium are the spins alone, without the orbital moments that spin–orbit coupling brings. The real moments on neptunium, and their order, may be quite different, or they may vanish.", "r²SCAN puts the filled 5f levels of neptunium too high and the empty ones too low, so the real gap may be much wider than r²SCAN's.", "r²SCAN+rVV10 can choose the wrong magnetic order, or give one to a crystal that really has none."], "caution": "The crystal's structure or ground state is in some doubt; see the notes after the results.", "structure": {"cell": {"a": 7.016, "b": 12.035, "c": 8.832, "beta": 105.71}, "sites": [["Cs", "4g", 0, 0.1693, 0], ["Np", "4h", 0, 0.3326, 0.5], ["V", "2c", 0, 0, 0.5], ["Se", "4i", 0.2558, 0, 0.3208], ["Se", "8j", 0.2221, 0.1577, 0.6812]], "relaxed_in": "r²SCAN+rVV10", "starting_structure": "a calculated one from the Alexandria database"}, "values": {"sites": {"Np": {"isomer_shift_mm_per_s": 1, "quadrupole_coupling_mm_per_s": null}}}, "ground_state": {"method": "r²SCAN+rVV10", "program": "dft", "energy_above_hull_meV_per_atom": 39, "magnetic_order": "ferromagnetic", "kind_of_order_is_decided_in_this_method": false}, "notes_on_the_results": {"notes": ["At Np the calculation gives a quadrupole coupling eQVzz of +16.56 mm/s, from Vzz = +8.47 at 60° to its shortest bond (to Se) and η = 0.03, with Vzz in 10²¹ V/m².", "No quadrupole coupling is given as a value, since the f shell may be partly filled, and this calculation can't be relied on for which of its orbitals are filled.", "No hyperfine field is given, since at Np it usually comes mostly from the 5f electrons' orbital moment, which needs spin–orbit coupling.", "The remaining notes are on the crystal's structure and ground state.", "The magnetic order is undecided, since the lowest states are too close to rank with confidence."]}, "run_times": {"this_property": ["r²SCAN+rVV10 single point with electric field gradients (11 atoms, 108 k-points, spin-polarised, 800 eV cutoff): 5.8 min on 16 vCPUs (Intel Xeon)."]}}